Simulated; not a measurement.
{"formula": "RbMnF4", "space_group": "P2_1/c", "property": "dielectric response", "method": {"name": "r²SCAN+U (U = 1.7 eV on Mn) finite displacements for the vibrations and the Born charges, by forces and Berry phases, and HSE06 perturbation theory for the electronic permittivity, at 0 K, in its magnetic order", "program": "dft", "known_error": "In our tests of this method on magnetic insulators in which HSE06 gave a value, most of them with a U, the electronic permittivity was typically 5% from the measured one (12 crystals, whose mean errors reached 10%), and the static one typically 7% (15, many measured at room temperature, whose mean errors reached 21%)."}, "notes": ["Perturbation theory here doesn't take r²SCAN with spin, so the electronic permittivity is HSE06's, on the same structure.", "The indices and the reflectance, at normal incidence, hold well below the gap and above the vibrations, and the polarisability is by Clausius and Mossotti's relation. A single permittivity is a mean over directions, and the single index and the reflectance follow from the mean electronic permittivity. The principal indices are listed lowest first, and the birefringence is their spread.", "Tensors have x along a and y in the plane of a and b, and a Born tensor is that of the atom at its site's listed position, with a row for each direction of the field. An element's sites are numbered in the structure's order.", "The listed frequencies are harmonic, at Γ and transverse, with each degenerate set given once. Stability away from Γ wasn't calculated.", "The remaining notes are on the crystal's structure and ground state.", "In our tests on five chlorides and bromides, the gap in r²SCAN with a U was up to 1.5 eV too narrow. We have tested no fluoride, whose gap may be several eV too narrow.", "r²SCAN+U can choose the wrong magnetic order, or give one to a crystal that really has none."], "caution": "The crystal's structure or ground state is in some doubt; see the notes after the results.", "structure": {"cell": {"a": 6.018, "b": 7.799, "c": 7.845, "beta": 90.85}, "sites": [["Rb", "4e", 0.4819, 0.2051, 0.247], ["Mn", "2a", 0, 0, 0], ["Mn", "2c", 0, 0, 0.5], ["F", "4e", 0.08, 0.515, 0.2329], ["F", "4e", 0.0997, 0.2305, 0.0014], ["F", "4e", 0.2857, 0.5533, 0.9473], ["F", "4e", 0.2848, 0.5668, 0.5461]], "relaxed_in": "r²SCAN+U (U = 1.7 eV on Mn)", "starting_structure": "a measured one from the Crystallography Open Database"}, "values": {"static_permittivity": 6.44, "electronic_permittivity": 2.3, "ionic_permittivity": 4.15, "refractive_index": 1.52, "principal_refractive_indices": [1.507, 1.513, 1.528], "birefringence": 0.02, "reflectance_below_the_gap": 0.042, "electronic_polarisability_Å3_per_formula_unit": 6.64, "static_permittivity_tensor": [[6.15, 0, 0], [0, 6.97, 0], [0, 0, 6.21]], "electronic_permittivity_tensor": [[2.32, 0, 0.02], [0, 2.27, 0], [0.02, 0, 2.3]], "born_charges_e": [{"site": "Rb", "mean": 1.29, "tensor": [[1.41, 0.16, 0], [0.06, 1.21, 0.04], [0.03, -0.03, 1.25]]}, {"site": "Mn1", "mean": 3.07, "tensor": [[3.1, 0.01, 0.18], [0.28, 3.21, -0.02], [0.11, -0.02, 2.9]]}, {"site": "Mn2", "mean": 3.07, "tensor": [[3.06, -0.19, -0.07], [-0.1, 2.87, 0], [0.2, -0.04, 3.28]]}, {"site": "F1", "mean": -1.12, "tensor": [[-0.64, 0.01, -0.1], [0.02, -0.67, -0.03], [-0.23, -0.06, -2.06]]}, {"site": "F2", "mean": -1.13, "tensor": [[-0.7, -0.16, -0.01], [-0.3, -1.98, 0], [0.01, -0.01, -0.7]]}, {"site": "F3", "mean": -1.05, "tensor": [[-1.58, -0.2, 0.26], [-0.23, -0.85, 0.02], [0.26, 0.03, -0.73]]}, {"site": "F4", "mean": -1.06, "tensor": [[-1.57, -0.27, -0.21], [-0.3, -0.76, -0.02], [-0.22, -0.03, -0.85]]}], "infrared_active_frequencies_cm-1": [48, 77, 78, 84, 91, 97, 97, 99, 109, 110, 129, 155, 160, 168, 176, 181, 185, 194, 197, 235, 237, 244, 246, 255, 266, 271, 279, 313, 318, 324, 329, 515, 523, 530, 537, 603, 614, 617, 626], "permittivity_that_each_adds": [0.44, 0.51, 0.02, 0.29, 0.01, 0.23, 0.17, 0.09, 0.46, 0.0, 0.02, 0.02, 0.0, 0.0, 0.0, 0.01, 0.08, 0.01, 0.04, 0.04, 0.34, 0.22, 0.5, 0.02, 0.01, 0.01, 0.0, 0.01, 0.03, 0.01, 0.0, 0.16, 0.03, 0.16, 0.0, 0.01, 0.0, 0.01, 0.19], "other_optical_frequencies_cm-1": [30, 49, 65, 71, 80, 95, 107, 112, 126, 133, 133, 148, 154, 168, 171, 179, 183, 224, 286, 286, 292, 292, 357, 423, 439, 454, 544, 546, 550, 551], "highest_polar_longitudinal_frequency_cm-1": 703}, "ground_state": {"method": "r²SCAN+U", "program": "dft", "energy_above_hull_meV_per_atom": 0, "magnetic_order": "ferromagnetic", "kind_of_order_is_decided_in_this_method": false}, "notes_on_the_results": {"notes": ["Of the 4.15 that the ions add to the mean permittivity, 0.51 comes from the vibration at 77 cm⁻¹ (kinetic energy 81% Rb and 13% F), 0.50 from that at 246 cm⁻¹ (53% F and 46% Mn) and 0.46 from that at 109 cm⁻¹ (67% Rb and 24% F). The lowest vibration that adds 0.1 or more is at 48 cm⁻¹ (81% Rb and 12% F), and adds 0.44. The polar vibrations' mean frequency, weighted by what each adds and taken over inverse squares, is 97 cm⁻¹.", "The lowest optical vibration's kinetic energy is 81% F and 19% Rb, and the highest one's 55% F and 45% Mn.", "The structure's symmetry forbids piezoelectricity.", "For comparison, the crystal was relaxed again and calculated wholly in PBEsol, with a U of 3.9 eV on Mn. Its volume there is 0.6% larger. Its gap on the k-mesh is then 2.25 eV. That gives a mean electronic permittivity of 2.59 and a static one of 7.26, with the lowest vibration at 38 cm⁻¹. That relaxation, and any run in PBEsol with phonons or Berry phases, count in this record's times, but not in its values.", "The remaining notes are on the crystal's structure and ground state.", "The magnetic order is undecided, since the lowest states are too close to rank with confidence."]}, "run_times": {"this_property": ["r²SCAN+U finite-difference Γ-point phonons with their ground state (24 atoms, 48 k-points, spin-polarised): 7.9 min on 16 vCPUs (AMD EPYC).", "r²SCAN+U single point with Berry-phase polarisation, 37 runs (24 atoms, 80 k-points, spin-polarised): 17 to 44 s each on 16 vCPUs (AMD EPYC), summing to 22 min.", "HSE06 single point (24 atoms, 16 k-points, spin-polarised): 3.5 min on 16 vCPUs (AMD EPYC).", "HSE06 DFPT permittivity and Born charges with their ground state (24 atoms, 16 k-points, further k-points of its own for the field's response, spin-polarised): 6.3 min on 32 vCPUs (AMD EPYC).", "PBEsol+U single point, 4 runs (24 atoms, spin-polarised): from 15 s (16 k-points, light settings) to 22 s (24 k-points) on 4 vCPUs (AMD EPYC), summing to 74 s.", "PBEsol+U single point (24 atoms, 112 k-points, spin-polarised): 25 s on 16 vCPUs (AMD EPYC).", "PBEsol+U search for the lowest filling of the orbitals, 2 runs (24 atoms, 8 k-points, spin-polarised, light settings): 15 to 25 s each on 4 vCPUs (AMD EPYC).", "PBEsol+U relaxation (24 atoms, 24 k-points, spin-polarised, 6 steps): 14 s on 16 vCPUs (AMD EPYC).", "PBEsol+U single point with band energies, 2 runs (24 atoms, 112 k-points, spin-polarised): 26 s (bands at 31 k-points) and 31 s (bands at 77 k-points) on 16 vCPUs (AMD EPYC).", "PBEsol+U DFPT Γ-point phonons, permittivity and Born charges with their ground state (24 atoms, 48 k-points, further k-points of its own for the field's response, spin-polarised): 4.3 min on 16 vCPUs (AMD EPYC).", "Together these used 14 vCPU-hours."]}}